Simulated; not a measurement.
{"fragment": "SiCl3OCH(CH3)2", "formula": "SiC3H7OCl3", "face": "C54-TiSi₂(131)", "about": "Part of a network of reactions for the thermal atomic layer deposition of TiSi2 on itself. The slab was cut from the crystal at rev-vdW-DF2's lattice (a = 4.805, b = 8.267, c = 8.541 Å), and is 7.5 Å thick, with its lowest 50% of atoms held and Si and Ti outermost. In rev-vdW-DF2 its surface energy is 10% above that of the lowest face that was tried, (111), at chemical potentials midway between those of the film's equilibria with its two neighbouring solids. In rev-vdW-DF2's tests of this slab with Cl, CO and an adatom, a finer k-mesh than the energies' moved an energy of adsorption by up to 0.01 eV (0.8%), a wider cell (where the site was the same) by 0.008 eV (0.5%), and more held layers by 0.01 eV (0.7%), where the percentages are of those energies' mean size. By rev-vdW-DF2's static energies this ending would take up more Si even at the film's Si-poor limit, so a lone fragment here binds to a face that would probably be partly covered. The film is taken to be this form of the crystal, though it may grow in another, or be amorphous.", "method": "Plane-wave PAW DFT. rev-vdW-DF2 made the structures and vibrations, from starts that learned potentials proposed, and r²SCAN+rVV10, optB88-vdW and RPBE are single points on those structures. optB88-vdW is close kin to rev-vdW-DF2, so their agreement shows little, and RPBE has no dispersion, so it binds large fragments too weakly. A star marks what is adsorbed. Each fragment is alone in its cell on a clean face, where a film that grows is crowded and rough. Energies are electronic, with no zero-point energy unless they say so. The slab is Ti24Si48, with its lowest 36 atoms held, in a cell of 1.11 nm² by 27.5 Å, with a dipole correction. Its k-mesh is 2×2 shifted for structures and 3×3 shifted for energies, which are extrapolated from a Gaussian smearing of 0.2 eV. Each energy had a search for lower electronic states. rev-vdW-DF2's also tested for a magnet, and the other methods have spin only where it found one. Free molecules and solids were relaxed in rev-vdW-DF2 too, in cells and meshes of their own, and each method has one cutoff for them and the slab. Atoms count as bonded within 1.22 times the sum of their covalent radii plus 0.1 Å, and hollows of different stacking aren't told apart. Wavenumbers are with the slab held still, so by the reduced mass the stretch of a bond to one of its atoms is too low, by up to about half where that atom is much the lighter.", "search": "The learned potential PET-MAD relaxed 112 starts, which were made by bringing the free molecule down onto the face, so a form that lies behind a barrier isn't among them. It then tried 96 changes to the lowest. Another learned potential relaxed 144 more starts. DFT relaxed 5 of the proposed structures.", "known_errors": ["Against 9 binding energies of H, O and small molecules on Ru, Rh and Ir, derived from measurements, the mean absolute error was 0.33 eV (29% of the mean size) in rev-vdW-DF2, 0.49 (43%) in r²SCAN+rVV10, 0.33 (29%) in optB88-vdW and 0.29 (25%) in RPBE. In rev-vdW-DF2, all of them were too strong. RPBE's error is mostly that of NH₃ and two alkanes, which it binds too weakly or not at all. In rev-vdW-DF2, 7 differences between them of over 0.2 eV (0.61 on average) were 25% off, and 100% had the right sign. So rev-vdW-DF2 missed our pass mark (0.2 eV and 25%, with differences under 50% off and 85% right in sign). Trends between faces are barely tested. No measured case had a halogen, a precursor or a large ligand, or was on Mo or a compound.", "A random 75 early fragments were searched again, about three times as hard and from another seed. In rev-vdW-DF2 that found a state over 0.1 eV lower (3% of a mean formation energy) in 6 of them, by at most 0.8 eV. The larger ones among them had had about 50 to 65 starts on PET-MAD, where later ones have 112."], "adsorption_energy_eV": {"reaction": "SiCl3OCH(CH3)2(g) → SiCl3OCH(CH3)2*", "rev-vdW-DF2": -1.19, "r²SCAN+rVV10": -1.27, "optB88-vdW": -1.34, "RPBE": 0.32, "range": "1.66 eV, 161% of their mean size (0.15 eV without RPBE)", "signs": "differ, but only by RPBE's"}, "formation_energy_eV": {"reaction": "3 CH4(g) + H2O(g) + SiH4(g) + 3 HCl(g) → SiCl3OCH(CH3)2* + 7 H2(g)", "rev-vdW-DF2": -2.46, "r²SCAN+rVV10": -2.48, "optB88-vdW": -2.77, "RPBE": 0.08, "range": "2.85 eV, 146% of their mean size (0.31 eV without RPBE)", "signs": "differ, but only by RPBE's"}, "desorption": {"about": "Whole, by detailed balance with an ideal gas, assuming that every collision sticks with no barrier, on 15 sites a nm². It may react sooner. The adsorbate's atoms vibrate harmonically on a rigid slab, with imaginary modes and those under 50 cm⁻¹ raised to that, which understates the entropy of what is loosely bound.", "°C": [200, 300, 400], "rev-vdW-DF2_zero_point_change_on_adsorbing_eV": -0.0, "free_energy_of_adsorption_at_10_Pa_eV": {"rev-vdW-DF2": [0.2, 0.48, 0.76], "r²SCAN+rVV10": [0.12, 0.4, 0.68], "optB88-vdW": [0.05, 0.33, 0.61]}, "log10_rate_constant_per_s": {"rev-vdW-DF2": [5.9, 7.9, 9.4], "r²SCAN+rVV10": [5.1, 7.3, 8.8], "optB88-vdW": [4.3, 6.7, 8.3], "range": [1.6, 1.2, 1.1]}, "unbound_at_this_structure_or_too_weakly_bound_for_a_rate_in": ["RPBE"]}, "in_rev-vdW-DF2": {"bonded": "O to 1 Ti; Cl to 1 Ti", "bonds_to_the_slab_Å": {"O11–Ti(s)": [2.26], "Cl14–Ti(s)": [2.85]}, "own_bonds_Å": {"C1–C5": 1.51, "C5–C7": 1.51, "C5–O11": 1.51, "O11–Si12": 1.65, "Si12–Cl13": 2.05, "Si12–Cl14": 2.08, "Si12–Cl15": 2.03}, "bader_charge_e": -0.12, "bader_charges_e": {"C1": 0.01, "C5": 0.35, "C7": 0.02, "O11": -1.36, "Si12": 2.95, "Cl13": -0.72, "Cl14": -0.76, "Cl15": -0.74}, "work_function_eV": {"clean": 4.38, "with_it": 3.56}, "d_band_centre_of_the_bonded_atoms_when_clean_eV": 0.95, "largest_move_of_a_slab_atom_Å": 0.13, "wavenumbers_cm-1": "28 38 41 53 66 85 94 117 130 156 170 192 212 229 233 262 368 391 419 506 546 589 633 854 875 905 914 1075 1127 1159 1274 1354 1370 1421 1423 1427 1438 1459 2718 2944 2946 3008 3010 3027 3040", "poses_and_their_eV_above_it_on_the_structures_mesh": [["O to 1 Ti; Cl to 1 Ti", 0.0], ["C to 1 Ti; Cl to 1 Ti", 0.05], ["Cl to 1 Ti", 0.09], ["Cl to 1 Ti", 0.13]], "structure_Å": "C1 0.00 0.00 3.54; H2 -0.31 -0.35 4.53; H3 0.67 0.86 3.68; H4 0.57 -0.79 3.02; C5 -1.18 0.45 2.71; H6 -0.79 0.86 1.74; C7 -2.07 1.52 3.32; H8 -2.40 1.24 4.33; H9 -1.49 2.45 3.38; H10 -2.94 1.71 2.68; O11 -2.01 -0.73 2.24; Si12 -2.62 -1.96 3.15; Cl13 -2.92 -1.38 5.09; Cl14 -4.52 -2.54 2.53; Cl15 -1.35 -3.55 3.13; Ti(s) -1.57 -0.43 0.05; Ti(s) -5.16 -3.65 -0.02"}, "run_times": ["a search for a fragment's poses with the learned potential PET-MAD (87 atoms): 689 s on 16 vCPUs (AMD EPYC).", "relaxations with a learned potential, and not DFT (87 atoms): 44 s on one shared H100.", "rev-vdW-DF2 relaxation of a slab, 6 runs (72 to 87 atoms): 31 to 778 s each on 16 vCPUs (AMD EPYC, Intel Xeon).", "rev-vdW-DF2 single point on a slab, with a search for lower electronic states, 4 runs (72 to 87 atoms): 82 to 1,055 s each on 16 vCPUs (AMD EPYC, Intel Xeon).", "r²SCAN+rVV10 single point on a slab, with a search for lower electronic states, 2 runs (72 to 87 atoms): 170 to 293 s each on 16 vCPUs (AMD EPYC, Intel Xeon).", "optB88-vdW single point on a slab, with a search for lower electronic states, 2 runs (72 to 87 atoms): 39 to 86 s each on 16 vCPUs (AMD EPYC, Intel Xeon).", "RPBE single point on a slab, with a search for lower electronic states, 2 runs (72 to 87 atoms): 40 to 65 s each on 16 vCPUs (AMD EPYC, Intel Xeon).", "rev-vdW-DF2 force constants of an adsorbate by finite differences in the DFT code, 3 runs (87 atoms): 438 to 841 s each on 16 vCPUs (AMD EPYC, Intel Xeon)."]}